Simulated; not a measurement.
{"formula": "CrHfNbO6", "space_group": "P4_2nm", "property": "lattice thermal conductivity", "of": {"temperature_K": 300}, "method": {"name": "the phonons' Boltzmann equation with three-phonon, four-phonon and isotope scattering but none by spins, and wave-like tunnelling between branches, on forces from r²SCAN+U", "program": "The DFT code, phono3py 4.13 and FourPhonon 1.3, with our own scripts for the force constants", "known_error": "Our test against measurement left out runs that failed such a check."}, "notes": ["The crystal is taken as perfectly ordered, and any mixing of its elements on one kind of site, as in a solid solution, would usually lower the conductivity, and greatly if their masses differ widely.", "Wavevectors q are in the reciprocal axes of the conventional cell.", "The values leave out spin–orbit coupling.", "The remaining notes are on the crystal's structure and ground state.", "In our tests on oxides, the gap in r²SCAN with a U missed measured ones by 0.5 eV on average, and was about as often too wide as too narrow.", "r²SCAN+U can choose the wrong magnetic order, or give one to a crystal that really has none."], "caution": "Some of these results are doubtful; see the notes after them.", "values": {"conductivity_W_per_m_K": null}, "structure": {"cell": {"a": 4.714, "c": 9.263}, "sites": [["Cr", "2a", 0, 0, 0], ["Hf", "2a", 0, 0, 0.3306], ["Nb", "2a", 0, 0, 0.6657], ["O", "4c", 0.1889, 0.1889, 0.8331], ["O", "4c", 0.1985, 0.1985, 0.5079], ["O", "4c", 0.1997, 0.1997, 0.1618]], "relaxed_in": "r²SCAN+U (U = 1 eV on Cr)", "starting_structure": "a calculated one from the Alexandria database"}, "ground_state": {"method": "r²SCAN+U", "program": "dft", "energy_above_hull_meV_per_atom": 31, "magnetic_order": "antiferromagnetic"}, "notes_on_the_results": {"notes": ["The conductivity isn't settled, since the mesh of phonons is too coarse for it.", "The solution itself came to 8.27 W/(m K), as a mean over directions. That and the figures below may be far off, and count as no values. The force constants were fitted to the forces in 40 randomly displaced supercells, with Born charges found by perturbation theory with PBEsol+U, on the crystal as relaxed in that, with a U of 2.8 eV on Cr.", "By direction, the solution came to 7.78 W/(m K) in the plane of a and b, and 9.24 along c.", "The forces are those of the antiferromagnetic state that was calculated, at 0 K. Its spins then have less symmetry than the crystal, so the fit averages the force constants over their domains, and misses the harmonic forces by 1.2%. Heat that the spins carry is left out, and so is their scattering of phonons. That scattering would lower the lattice's part, above all where the spins are disordered. In our test at 300 K, MnF₂, MnO and MnTe, and NiO and Fe₂O₃ with a U, came out at 0.7 to 1.4 times their measured conductivities, but Cr₂O₃ at 3.4 times.", "The heat capacity is 2.72 MJ/(m³ K). In displacements as large as classical thermal motion's, the cubic forces are 14% of the harmonic ones. The strongest bonds set that figure, which says little of a loosely held atom. Over all the modes, most of which carry little heat, the phonons' widths are on average 2.2% of their frequencies. Four-phonon collisions make 8% of the scattering of those that carry the heat.", "Half of the heat is carried by phonons below 67 cm⁻¹, and nine tenths below 212, in a spectrum that reaches 814. Half is carried by free paths of over 55 nm, in modes that hold 0.41% of the heat capacity. Half is carried by phonons that are faster than 3.4 km/s, and half by those that live longer than 13 ps. These medians follow whichever modes still carry the heat, so more scattering can raise them.", "By frequency, in steps of 50 cm⁻¹ from zero, the shares of the heat are 33, 41, 9, 5, 4 and 3%, with 4% above 300. By branch, counted from the lowest at each wavevector, the first 6 carry 25, 16, 11, 5, 25 and 2%, and the other 48 together 17%.", "These are the 8 modes with the largest shares of the heat on this mesh of 405 wavevectors, each with its number of equivalent wavevectors, its frequency, speed and lifetime, and their joint share: branch 1 at q = (1/9, 0, 0), ×4, 31 cm⁻¹, 3.7 km/s, 130 ps, 8.7%; branch 5 at q = (0, 0, 1/5), ×2, 59 cm⁻¹, 8.0 km/s, 60 ps, 8.2%; branch 5 at q = (1/9, 0, 1/5), ×8, 78 cm⁻¹, 6.9 km/s, 19 ps, 7.1%; branch 1 at q = (1/9, 0, 1/5), ×8, 40 cm⁻¹, 3.4 km/s, 46 ps, 4.1%; branch 3 at q = (1/9, 0, 0), ×4, 49 cm⁻¹, 5.8 km/s, 24 ps, 4.0%; branch 1 at q = (0, 0, 1/5), ×2, 28 cm⁻¹, 3.5 km/s, 100 ps, 2.7%; branch 2 at q = (0, 0, 1/5), ×2, 28 cm⁻¹, 3.5 km/s, 100 ps, 2.7%; branch 2 at q = (1/9, 1/9, 0), ×4, 42 cm⁻¹, 3.3 km/s, 54 ps, 2.4%. The modes nearest Γ also stand for the longer waves that the mesh misses, so their shares, and those of the lowest frequencies, depend on the mesh.", "It would be 9% higher without four-phonon scattering, 1% higher with one isotope of each element, and the same by relaxation times, which treat every collision as resisting the flow. Tunnelling between modes gives 6% of it, or 0.50 W/(m K), which is left out of the shares of the heat above. Our own correction for the longest sound waves, which phono3py's mesh samples poorly, gives 18% of the conductivity. In grains of 100 nm, whose walls scatter every phonon, it is 4.90 W/(m K), or 59% as much. That includes 0.50 W/(m K) of tunnelling, which was calculated again with the walls' scattering added to the modes' widths. Of the heat in those grains, tunnelling aside, half is carried below 87 cm⁻¹ and nine tenths below 279, and the lowest three branches carry 42%. Tunnelling isn't calculated again for the mean values without four-phonon scattering and with one isotope of each element, but is held at 0.50 W/(m K).", "By the fitted force constants, the lowest optical mode at Γ is 57 cm⁻¹, moving the atoms mostly perpendicular to c, with 68% of its kinetic energy on Hf and 29% on Nb; and the lowest mode of the waves that double the cell, at M, is 44 cm⁻¹, moving the atoms mostly perpendicular to c, with 70% of its kinetic energy on Hf and 24% on Nb. A mode can be low because its atoms are heavy, so these shares needn't show which atom is held most loosely.", "A separate calculation of its harmonic spectrum, by frozen waves, found no imaginary mode at its own wavevectors."]}, "run_times": {"this_property": ["Drawing of randomly displaced supercells: 4 s on 4 vCPUs (AMD EPYC).", "r²SCAN+U single point, 44 runs (spin-polarised): from 30 s (108 atoms, 3 k-points) to 1.7 min (180 atoms, 4 k-points) on 16 vCPUs (AMD EPYC), summing to 42 min.", "PBEsol+U single point (36 atoms, 24 k-points, spin-polarised): 37 s on 4 vCPUs (AMD EPYC).", "PBEsol+U single point (36 atoms, 90 k-points, spin-polarised): 37 s on 16 vCPUs (AMD EPYC).", "PBEsol+U relaxation (36 atoms, 24 k-points, spin-polarised, 6 steps): 27 s on 16 vCPUs (AMD EPYC).", "PBEsol+U single point with band energies, 3 runs (36 atoms, 90 k-points, spin-polarised): from 50 s (bands at 20 k-points) to 81 s (bands at 71 k-points) on 16 vCPUs (AMD EPYC), summing to 3.1 min.", "PBEsol+U DFPT permittivity and Born charges with their ground state (36 atoms, 32 k-points, further k-points of its own for the field's response, spin-polarised): 81 s on 16 vCPUs (AMD EPYC).", "phono3py and FourPhonon, phonon Boltzmann transport with three-phonon scattering and randomly sampled four-phonon processes, after a fit of force constants to given forces (18 atoms, 405 three-phonon q-points): 4.0 min on 16 vCPUs (AMD EPYC).", "Together these used 14 vCPU-hours."]}}